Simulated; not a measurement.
{"formula": "MgMoO4", "space_group": "C2/m", "property": "point defect", "of": {"defect": "Fe on Mg's site", "site": ["Mg", "4i", 0.201, 0, 0.3579]}, "method": {"name": "HSE06 supercell at one k-point, with the atoms held where r²SCAN left them after a search in PBEsol, and corrected for its size", "program": "VASP 6.6.1, with our DFT code for the band gap and the permittivities, and pydefect 0.10.1 for the correction", "known_error": "Twelve levels of V to Ni in five semiconductors, none an oxide or halide, lay 0.2 eV too near the valence band on average and up to 0.75."}, "notes": ["An electron that might trap itself beside it wasn't sought. Only the nearest neighbours are listed, so longer bonds may be left out.", "In such a compound of Mo, HSE06's gap may be too wide as well as too narrow, and the levels' depths err with it.", "The remaining notes are on the crystal's structure and ground state.", "In a wide-gap oxide of Ti, V, Nb, Ta, Mo or W, the gap in r²SCAN is typically 0 to 15% below the measured edge of absorption, by our tests."], "caution": "Some of these results are doubtful; see the notes after them.", "structure": {"cell": {"a": 10.289, "b": 9.276, "c": 7.042, "beta": 107.12}, "sites": [["Mg", "4g", 0, 0.1793, 0], ["Mg", "4i", 0.201, 0, 0.3579], ["Mo", "4h", 0, 0.2496, 0.5], ["Mo", "4i", 0.2697, 0, 0.905], ["O", "4i", 0.1407, 0, 0.0392], ["O", "4i", 0.1995, 0, 0.6453], ["O", "8j", 0.0417, 0.1527, 0.3037], ["O", "8j", 0.1343, 0.3441, 0.0282], ["O", "8j", 0.1419, 0.3555, 0.6084]], "relaxed_in": "r²SCAN", "starting_structure": "a measured one from the Crystallography Open Database"}, "values": {"host_band_gap_eV": 5.2, "stable_charges": [1, 0], "transition_levels": [{"charges": "+1/0", "above_valence_band_eV": 2.72, "below_conduction_band_eV": 2.48}]}, "ground_state": {"method": "r²SCAN", "program": "our DFT code", "energy_above_hull_meV_per_atom": 0, "magnetic_order": "none"}, "notes_on_the_results": {"notes": ["Charges from +4 to −2 were calculated, in a supercell of 96 atoms whose images lie 10.6 Å apart. There, at one mean-value k-point, away from Γ, VASP relaxed 35 defect structures with PBEsol, and then, with r²SCAN, the best at each charge that the defect held. A relaxation stops, often at its first step in the second functional, once it is predicted to gain under 4 meV more in the first or 8 meV in the second, and that gain is counted. One that runs out of steps may have up to 50 meV left. The size correction (after Kumagai and Oba) uses a static permittivity of 6.8 to 7.3 by axis. Of two sites it is on the one that is lowest at a charge of 0, by 0.01 eV in PBEsol. Its other charges were started only there, and on another site its levels may differ.", "VASP then ran HSE06 on five of the defect's structures and on the perfect cell, with the atoms held. Those are the states that were stable in r²SCAN or might become so, and the hybrid hasn't tested any other charge. The valence-band top is the perfect cell's highest level, moved by r²SCAN's step from its k-point to the true top, and the gap of 5.2 eV is HSE06's by our DFT code.", "As the Fermi level rises through the gap, the defect's charge goes from +1 to 0. (+1/0) lies 2.72 eV above the valence-band top and 2.48 eV below the conduction-band bottom. No negative state was found to be stable in the gap (though the crossing (0/−1) lies only 0.06 eV inside the conduction band).", "Counting from the valence-band top, the study from r²SCAN's energies, in the same gap, has (+2/+1) at 0.35 eV; (+1/0) at 2.93 eV; (0/−1) at 4.79 eV.", "At a charge of 0, with four unpaired electrons and 94% of the atoms' spin on one Fe, it has 6 O at 2.03 to 2.18 Å, where Mg had 6 O at 2.03 to 2.14 Å. At a charge of +1, with five unpaired electrons and 87% of the atoms' spin on one Fe, it has 6 O at 1.96 to 2.11 Å, where Mg had 6 O at 2.03 to 2.14 Å.", "At a charge of −1, HSE06 leaves a force of 0.9 eV/Å, net of any in the perfect cell, on an atom of a localised state that misses being stable by 0.06 eV, so that state might gain up to some tenths of an eV by relaxing.", "At a charge of +2 at least one starting structure didn't settle, or rearranged the whole cell, and is left out. Where Fe has a partly filled d or f shell, its levels are less sure, since its structures and spins are r²SCAN's, and a hybrid too can misplace such a shell."]}, "run_times": {"this_property": ["Our DFT code, r²SCAN single point (24 atoms, 36 k-points): 21 s on 4 vCPUs (Intel Xeon Platinum 8259CL).", "Our DFT code, HSE06 single point with band energies (24 atoms, 18 k-points, bands at 5 k-points): 87 s on 16 vCPUs (AMD EPYC).", "Our DFT code, r²SCAN single point with band energies (24 atoms, 75 k-points, bands at 4 k-points): 7 s on 16 vCPUs (AMD EPYC).", "Our DFT code, r²SCAN DFPT Γ-point phonons, permittivity and Born charges with their ground state (24 atoms, 36 k-points, further k-points of its own for the field's response): 3.5 min on 4 vCPUs (Intel Xeon Platinum 8375C).", "pydefect, finite-size charge corrections, 41 runs: 2 to 3 s each on 4 vCPUs, summing to 95 s.", "Its runs, timed or not, include those on the perfect crystal, and the semilocal search for the defect's structures."]}}